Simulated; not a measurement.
{"formula": "K2CaThO4", "space_group": "P2/m", "property": "effective masses", "method": {"name": "r²SCAN without spin–orbit coupling or phonons, as the bare bands' conductivity masses, averaged over each edge's carriers at 300 K", "program": "The DFT code and BoltzTraP2 26.3.1", "known_error": "We have no test on the bands of thorium, whose masses depend strongly on the functional."}, "notes": ["A carrier's mass is the harmonic mean over directions.", "The distance to the next band is the least at one k-point, among the states within 0.1 eV of the edge.", "In reality an actinide's 5f bands are much changed by spin–orbit coupling and by correlation, which are left out, so the figures for any edge that is made of them are only a rough guide.", "Coordinates of k are in the reciprocal axes of the conventional cell.", "The remaining notes are on the crystal's structure and ground state.", "The gap in r²SCAN is typically 20 to 30% too narrow, by our tests.", "With spin–orbit coupling a gap in r²SCAN is usually too narrow, so it needn't be nearer the real one than the gap without."], "structure": {"cell": {"a": 6.128, "b": 3.638, "c": 6.533, "beta": 108.14}, "sites": [["K", "1a", 0, 0, 0], ["K", "1e", 0.5, 0.5, 0], ["Ca", "1f", 0, 0.5, 0.5], ["Th", "1g", 0.5, 0, 0.5], ["O", "2m", 0.2442, 0, 0.6888], ["O", "2n", 0.2798, 0.5, 0.3077]], "relaxed_in": "r²SCAN", "starting_structure": "a calculated one from the Alexandria database"}, "values": {"electron_mass_mₑ": 0.73, "electron_masses_by_direction_mₑ": {"along [101]": 0.55, "along b": 0.71, "at 4° from [10−1]": 1.2}, "electron_density_of_states_mass_mₑ": 0.73, "effective_density_of_conduction_states_at_300_K_per_cm3": 1.6e+19, "conduction_bottom_at": "Γ", "distance_to_the_next_conduction_band_eV": 0.16, "hole_mass_mₑ": 2.4, "hole_masses_by_direction_mₑ": {"at 14° from [10−1]": 1.1, "along b": 4.7, "at 10° from [101]": 7.9}, "hole_density_of_states_mass_mₑ": 3.0, "effective_density_of_valence_states_at_300_K_per_cm3": 1.3e+20, "valence_top_at": "zone-boundary point k = (0.5, 0.5, −0.5)", "distance_to_the_next_valence_band_eV": 0.41}, "ground_state": {"method": "r²SCAN", "program": "dft", "energy_above_hull_meV_per_atom": 22, "magnetic_order": "none"}, "run_times": {"this_property": ["r²SCAN single point with band energies (8 atoms, 72 k-points, bands at 113 k-points): 10 s on 4 vCPUs (Intel Xeon).", "r²SCAN single point with band energies, 4 runs (8 atoms, 72 k-points): from 6 s to 12 s (both of those: bands at 320 k-points) on 16 vCPUs, summing to 36 s.", "BoltzTraP2, band interpolation and Boltzmann transport (8 atoms, 4 bands, 631 irreducible k-points): 8 s on 4 vCPUs (AMD EPYC).", "Together these used 11 vCPU-minutes."]}}